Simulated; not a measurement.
{"material": "amorphous La₀.₈Y₀.₂O₁.₂₉N₀.₁₄ on GaN", "family": "amorphous insulators on GaN and silicon carbide", "design": {"channel": "GaN", "host": "La", "guest": "Y", "share": 0.2, "nitrogen": 0.1}, "what": "one cell of amorphous La₀.₈Y₀.₂O₁.₂₉N₀.₁₄", "formula": "La32Y8N6O51", "method": "Quenched from the melt with the learned potential PET-MAD, which also gave the vibrations, and relaxed with its cell in r²SCAN (our DFT code). The gap with vibrations is from one snapshot, so its difference from the gap at rest is noisy. A gap is at Γ. It passes over one filled level for every 20 anions, and up to as many empty ones that are spread over fewer than ten atoms. The optical permittivity is from r²SCAN in VASP.", "check_against_measurements": {"summary": "Barriers for holes were compared with 18 photoemission values from three groups, mostly of simple oxides on GaN. A change of insulator within one group's values was 0.63 eV off, against 1.03 eV for predicting no change, but among the metal oxides alone it was hardly better than predicting no change. Barriers for electrons failed the same check (1.6 eV off, no better than no change), and oxynitrides, the interface's own dipole and the other properties are unchecked.", "properties": {"barrier for holes": {"bar": "missed, with an error in a change of 0.63 eV, where 0.5 was allowed and predicting no change gives 1.03", "least_change_taken_as_resolved": "0.65 eV"}}, "failed": {"barrier for electrons": "an error in a change of 1.63 eV, against a bar of 0.50 and 1.60 for predicting no change"}}, "known_limit": "Against 12 measured cases on GaN and SiC, ten of this method's conduction edges were within about 0.8 eV, as often high as low. MgO's was about 3 eV too low, and that of an oxide of Al and Ti 1.5 eV too high. So a change in the barrier for electrons between insulators was no better than predicting none.", "caveats": ["By our own rule, a cell is partly crystallised if its cations' strongest Bragg peak is over half a perfect crystal's. Glassy ones have 0.15 to 0.4 of it, and some lie between.", "The hybrid's gaps of these glasses can miss those of real films by about 2 eV either way. Silica's is 9.9 eV against a measured 8.9 (Afanas'ev and Stesmans, 2000), and MgO's barriers on GaN are 2.3 eV for holes and 0.1 for electrons, against a measured 1.2 and 2.8 (Supardan and colleagues, 2019)."], "quench_ps": 14.1, "partly_crystallised": false, "density_g_cm3": 5.667, "optical_permittivity_zz": 4.321, "gap_ev": {"r2scan": 2.63, "hse06": 3.416, "dielectric_dependent_pbe0": 4.004, "dielectric_dependent_pbe0_with_vibrations": 4.075}, "cations": {"La": {"anions_around": 5.812, "median_bond_angstrom": 2.449}, "Y": {"anions_around": 5.375, "median_bond_angstrom": 2.282}}, "largest_force_left_ev_angstrom": 0.118, "structure_from_learned_potential": {"lattice_angstrom": [[12.076, 0.0, 0.0], [0.0, 12.076, 0.0], [0.0, 0.0, 12.076]], "sites_fractional": [["La", 0.3296, 0.1407, 0.1147], ["O", 0.5531, 0.3039, 0.3675], ["N", 0.0846, 0.5413, 0.4125], ["Y", 0.4541, 0.1104, 0.7362], ["La", 0.1841, 0.9145, 0.8321], ["La", 0.772, 0.4533, 0.0517], ["La", 0.6374, 0.1608, 0.2418], ["La", 0.8648, 0.9721, 0.746], ["O", 0.5222, 0.974, 0.6291], ["O", 0.3487, 0.2639, 0.7832], ["O", 0.5603, 0.1142, 0.8888], ["La", 0.6716, 0.9872, 0.4933], ["O", 0.4167, 0.4905, 0.7152], ["Y", 0.2089, 0.1967, 0.8781], ["O", 0.7954, 0.5985, 0.3325], ["La", 0.7935, 0.7152, 0.5082], ["La", 0.9178, 0.1632, 0.419], ["O", 0.0184, 0.2752, 0.2789], ["La", 0.9664, 0.2759, 0.8258], ["Y", 0.7139, 0.1977, 0.9394], ["O", 0.6572, 0.6017, 0.0689], ["O", 0.8674, 0.3841, 0.7104], ["Y", 0.1392, 0.0936, 0.6044], ["O", 0.662, 0.3751, 0.8942], ["Y", 0.9768, 0.6512, 0.2909], ["La", 0.4211, 0.206, 0.4645], ["O", 0.3457, 0.8572, 0.7575], ["O", 0.4409, 0.749, 0.2128], ["La", 0.4673, 0.5583, 0.5305], ["La", 0.9605, 0.4378, 0.5425], ["La", 0.3503, 0.881, 0.5645], ["O", 0.332, 0.3947, 0.491], ["Y", 0.5991, 0.9682, 0.0079], ["O", 0.1734, 0.5867, 0.7024], ["La", 0.7729, 0.7397, 0.9669], ["La", 0.3352, 0.6603, 0.7747], ["O", 0.0115, 0.9942, 0.1779], ["La", 0.2059, 0.4436, 0.0322], ["O", 0.5284, 0.0629, 0.3827], ["N", 0.0772, 0.1046, 0.7851], ["La", 0.7228, 0.5197, 0.7465], ["O", 0.7337, 0.9143, 0.8739], ["O", 0.3635, 0.5425, 0.9478], ["O", 0.7509, 0.8607, 0.6297], ["O", 0.2881, 0.0512, 0.9378], ["La", 0.5816, 0.8315, 0.7495], ["La", 0.3997, 0.7215, 0.0323], ["O", 0.8429, 0.5551, 0.8989], ["O", 0.1547, 0.899, 0.6256], ["N", 0.7763, 0.0654, 0.3284], ["O", 0.4886, 0.0303, 0.1477], ["O", 0.7313, 0.0847, 0.0811], ["La", 0.8305, 0.9184, 0.2137], ["O", 0.2736, 0.4771, 0.2158], ["La", 0.2442, 0.395, 0.6651], ["La", 0.0966, 0.7033, 0.5484], ["O", 0.6328, 0.8304, 0.3766], ["N", 0.819, 0.3239, 0.48], ["O", 0.5113, 0.8252, 0.937], ["O", 0.6661, 0.5404, 0.5525], ["N", 0.1395, 0.7399, 0.2252], ["O", 0.9195, 0.6188, 0.6317], ["O", 0.5149, 0.5476, 0.334], ["O", 0.4708, 0.7138, 0.6377], ["O", 0.3167, 0.094, 0.6039], ["La", 0.0119, 0.5992, 0.8234], ["O", 0.6782, 0.844, 0.1215], ["La", 0.6329, 0.6839, 0.2395], ["La", 0.1146, 0.9152, 0.3283], ["O", 0.8756, 0.2847, 0.9997], ["La", 0.9865, 0.1796, 0.1257], ["N", 0.9578, 0.7856, 0.4138], ["La", 0.4559, 0.3953, 0.2236], ["O", 0.1536, 0.2378, 0.0506], ["O", 0.2311, 0.7627, 0.9491], ["O", 0.0797, 0.0648, 0.4405], ["La", 0.6988, 0.4325, 0.3812], ["O", 0.0732, 0.5727, 0.0074], ["O", 0.5442, 0.2183, 0.6261], ["La", 0.2832, 0.6551, 0.3109], ["O", 0.3883, 0.3093, 0.0441], ["O", 0.2884, 0.6961, 0.4994], ["O", 0.8207, 0.0866, 0.5841], ["Y", 0.0728, 0.7473, 0.0535], ["O", 0.1369, 0.3768, 0.8454], ["O", 0.1015, 0.2944, 0.565], ["La", 0.4657, 0.3858, 0.8803], ["O", 0.812, 0.1544, 0.7999], ["O", 0.3356, 0.2443, 0.2801], ["La", 0.1756, 0.3681, 0.3574], ["O", 0.3137, 0.911, 0.3624], ["O", 0.902, 0.7371, 0.1297], ["Y", 0.4754, 0.9148, 0.2893], ["O", 0.6665, 0.354, 0.1761], ["O", 0.9876, 0.7861, 0.8784], ["La", 0.7326, 0.2469, 0.6381], ["O", 0.6718, 0.6772, 0.8099]]}, "structure_after_r2scan": {"lattice_angstrom": [[11.813, -0.455, -0.059], [-0.455, 12.292, -0.141], [-0.059, -0.141, 12.239]], "sites_fractional": [["La", 0.3343, 0.131, 0.1142], ["O", 0.567, 0.3079, 0.3468], ["N", 0.0759, 0.5504, 0.4114], ["Y", 0.464, 0.1094, 0.7204], ["La", 0.1713, 0.8918, 0.865], ["La", 0.7979, 0.4993, 0.0875], ["La", 0.6426, 0.1645, 0.2407], ["La", 0.8746, 0.0218, 0.7662], ["O", 0.5239, 0.961, 0.6414], ["O", 0.3439, 0.2355, 0.7709], ["O", 0.5659, 0.1181, 0.88], ["La", 0.6705, 0.0171, 0.5051], ["O", 0.4128, 0.4832, 0.7167], ["Y", 0.1911, 0.1775, 0.874], ["O", 0.793, 0.5429, 0.2848], ["La", 0.806, 0.7446, 0.5328], ["La", 0.9372, 0.1861, 0.4437], ["O", 0.0219, 0.2746, 0.2839], ["La", 0.9656, 0.3434, 0.8892], ["Y", 0.6957, 0.237, 0.9635], ["O", 0.6361, 0.5969, 0.0952], ["O", 0.8907, 0.4396, 0.7424], ["Y", 0.1538, 0.0243, 0.5957], ["O", 0.6496, 0.3714, 0.8379], ["Y", 0.9684, 0.6479, 0.2966], ["La", 0.4208, 0.2046, 0.4487], ["O", 0.2486, 0.8147, 0.7082], ["O", 0.4657, 0.7363, 0.1987], ["La", 0.4614, 0.5605, 0.5354], ["La", 0.9698, 0.461, 0.5632], ["La", 0.3716, 0.8618, 0.5446], ["O", 0.3439, 0.385, 0.4903], ["Y", 0.6069, 0.981, 0.9992], ["O", 0.1665, 0.5602, 0.6912], ["La", 0.7944, 0.7648, 0.9789], ["La", 0.3266, 0.6506, 0.7831], ["O", 0.9967, 0.9991, 0.1956], ["La", 0.2108, 0.4313, 0.0311], ["O", 0.5268, 0.0631, 0.3758], ["N", 0.0847, 0.0461, 0.7704], ["La", 0.7116, 0.5382, 0.7657], ["O", 0.7428, 0.9218, 0.8849], ["O", 0.3776, 0.529, 0.9548], ["O", 0.7632, 0.8862, 0.6384], ["O", 0.2532, 0.0422, 0.9643], ["La", 0.5991, 0.8342, 0.7554], ["La", 0.4941, 0.6895, 0.014], ["O", 0.8364, 0.5884, 0.9081], ["O", 0.1667, 0.871, 0.5067], ["N", 0.7842, 0.0847, 0.3402], ["O", 0.4977, 0.0359, 0.1404], ["O", 0.7375, 0.1082, 0.0785], ["La", 0.8254, 0.9207, 0.2558], ["O", 0.2805, 0.4828, 0.2091], ["La", 0.244, 0.3726, 0.6624], ["La", 0.1289, 0.69, 0.5469], ["O", 0.6363, 0.8487, 0.3803], ["N", 0.8237, 0.3391, 0.5112], ["O", 0.4889, 0.8496, 0.9171], ["O", 0.6768, 0.5698, 0.5655], ["N", 0.128, 0.7376, 0.2233], ["O", 0.9418, 0.6636, 0.6425], ["O", 0.5313, 0.5452, 0.3456], ["O", 0.467, 0.7192, 0.6523], ["O", 0.3312, 0.0703, 0.583], ["La", 0.0123, 0.6182, 0.8159], ["O", 0.6734, 0.8512, 0.1198], ["La", 0.647, 0.6818, 0.2654], ["La", 0.1219, 0.9161, 0.3244], ["O", 0.8527, 0.3254, 0.0432], ["La", 0.9523, 0.1743, 0.1374], ["N", 0.9137, 0.7946, 0.382], ["La", 0.4648, 0.4003, 0.2123], ["O", 0.0872, 0.238, 0.014], ["O", 0.2, 0.7051, 0.9213], ["O", 0.0834, 0.0693, 0.4472], ["La", 0.7003, 0.4378, 0.4162], ["O", 0.0428, 0.5192, 0.0019], ["O", 0.5666, 0.1952, 0.6014], ["La", 0.2942, 0.6714, 0.2867], ["O", 0.3425, 0.289, 0.0192], ["O", 0.3204, 0.6741, 0.477], ["O", 0.8249, 0.114, 0.6073], ["Y", 0.069, 0.6973, 0.0568], ["O", 0.1585, 0.3564, 0.8379], ["O", 0.0941, 0.3268, 0.5347], ["La", 0.4542, 0.3725, 0.8773], ["O", 0.8328, 0.1977, 0.8347], ["O", 0.3398, 0.2446, 0.2711], ["La", 0.1742, 0.3844, 0.3587], ["O", 0.3329, 0.8789, 0.3376], ["O", 0.8942, 0.6814, 0.1257], ["Y", 0.4968, 0.9097, 0.2693], ["O", 0.602, 0.3246, 0.0968], ["O", 0.989, 0.7933, 0.9183], ["La", 0.7447, 0.2688, 0.6722], ["O", 0.6328, 0.6772, 0.861]]}, "run_times": ["r²SCAN and HSE06 on the channel's crystal in our DFT code (4 atoms): 11 s on 16 vCPUs (Intel Xeon).", "melt, quench and vibrations of the glass with PET-MAD, 6 runs (97 atoms): 1,640 to 1,784 s each on 4 vCPUs (AMD EPYC).", "r²SCAN relaxation of the glass in our DFT code, 6 runs (97 atoms): 188 to 955 s each on 16 vCPUs (AMD EPYC, Intel Xeon).", "levels of the glass in our DFT code, once with HSE06 and twice with dielectric-dependent PBE0, 6 runs (97 atoms): 416 to 800 s each on 16 vCPUs (AMD EPYC, Intel Xeon).", "melt and quench of the insulator on the channel with PET-MAD, 10 runs (274 atoms): 851 to 2,939 s each on 16 vCPUs (AMD EPYC, Intel Xeon).", "r²SCAN relaxation of the stack in our DFT code, 10 runs (364 atoms): 649 to 2,013 s each on 16 vCPUs (AMD EPYC, Intel Xeon)."]}